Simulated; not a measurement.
{"formula": "Ca4GdO(BO3)3", "space_group": "Cm", "property": "the elastic constants, and the bulk, shear and Young's moduli", "method": {"name": "small strains, starting from the crystal as relaxed in revPBE+D3", "program": "our DFT code", "run_in": "revPBE+D3", "as_run": ["Our DFT code strained the relaxed crystal, in revPBE+D3."], "in_general": "The cell is strained slightly along each independent direction, its atoms are relaxed, and the elastic constants are read from the stresses, in the ground state's own method and magnetic order. The moduli are Hill's means for a dense polycrystal at 0 K. They say how a perfect crystal gives at first, and nothing of when it yields or breaks. Our DFT code, VASP or ABINIT gives the forces and stresses, and our own scripts fit the constants to them. Outside our DFT code they also relax the atoms, and they correct VASP's stress for its cutoff."}, "notes": ["Our DFT code strained the relaxed crystal, in revPBE+D3."], "structure": {"cell": {"a": 8.088, "b": 16.05, "c": 3.549, "beta": 101.13}, "sites": [["Ca", "4b", 0, 0.1125, 0], ["Ca", "4b", 0.1223, 0.3171, 0.3268], ["Gd", "2a", 0.3592, 0, 0.6704], ["B", "2a", 0.7336, 0, 0.373], ["B", "4b", 0.3096, 0.1944, 0.7547], ["O", "2a", 0.1848, 0, 0.0911], ["O", "2a", 0.5589, 0, 0.2726], ["O", "4b", 0.1513, 0.1721, 0.5569], ["O", "4b", 0.3198, 0.4251, 0.4227], ["O", "4b", 0.3291, 0.2689, 0.9534], ["O", "4b", 0.4478, 0.1425, 0.7506]], "relaxed_in": "revPBE+D3", "starting_structure": "a measured one from the Crystallography Open Database"}, "values": {"bulk_modulus_in_GPa": 100, "shear_modulus_in_GPa": 41, "Young's_modulus_in_GPa": 107}, "notes_on_the_results": {"notes": ["Elastic constants in GPa (atoms relaxed under strains of about 1%, x along a and y in the plane of a and b, averaged over magnetic domains): C₁₁ = 163, C₁₂ = 64.0, C₁₃ = 79.2, C₂₂ = 167, C₂₃ = 64.7, C₃₃ = 153, C₄₄ = 26.2, C₅₅ = 42.0, C₆₆ = 50.1, C₁₅ = 3.9, C₂₅ = 0.3, C₃₅ = 4.3, C₄₆ = 4.6.", "A polycrystal, by Hill's mean: bulk modulus 99.7 GPa, shear modulus 40.6 GPa, Young's modulus 107 GPa, Poisson's ratio 0.32."]}, "run_times": {"this_calculation": ["Our DFT code, revPBE+D3 relaxation in a fixed cell for the elastic constants, 13 runs (36 atoms, 45 k-points, spin-polarised): from 64 s (4 steps) to 3.6 min (8 steps) on 16 vCPUs, summing to 27 min."]}}